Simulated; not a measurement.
{"property": "segregation of a dopant, solute or vacancy to a planar fault", "host": "Ru", "host_structure": "hcp", "fault": "I2 stacking fault on (0 0 0 1)", "guest": "Ag on a site of Ru", "series": ["Guests on sites of Ru at the I2 stacking fault on (0 0 0 1) in hcp Ru"], "definition": "A segregation energy is that of the cell with the guest at a site, less that with it at the reference, 11.8 Å from the fault's middle. A negative one means that the fault binds the guest.", "method": "r²SCAN, with plane waves and PAW, in a fixed periodic cell of 144 sites, in which the faults lie 26 Å apart and the guest 9.4 Å from its images. The learned potential PET-MAD, which knows no charge, relaxed 15 starts, with the guest or its neighbours pushed off each site. r²SCAN relaxed every atom, from each ideal site, keeping each start's symmetry. The plane waves faded out smoothly about a cutoff of 450 eV, with Gaussian smearing of 0.2 eV, and energies are taken to zero width. It was relaxed on 4×4×1 k-points, and its energy is on 7×7×2. The DFT code's search for lower electronic states ran on each final structure, on the coarser mesh, and included magnetic ones. PBEsol and RPBE repeated the main sites as single points on r²SCAN's structures, at 360 and 360 eV. The structures were scaled by 0.996 for PBEsol and 1.011 for RPBE, which brings the pure host to that functional's own volume. There is no spin–orbit coupling, and no vibration or temperature. Neighbours are listed out to 3.22 Å, or to 1.22 times the nearest one's distance if that is more.", "known_errors": "No segregation energy has been checked directly. The changes that they imply in an intrinsic fault's energy missed their check against four measured alloys of Cu and Ag, with 5 to 10% of solute: all fell, as measured, but the median error was 75% (8 mJ/m²), and the three of Cu fell too far. Wider or longer cells, or denser k-meshes, moved the energies of ten substitutional solutes in nonmagnetic elemental metals by 0.005 eV (5%) on average, and at most by 0.02. Larger cells weren't tried in compounds. A search with three times the starts and no symmetry changed one of 13 cases drawn at random, none of them an interstitial, by over 0.01 eV. That was Ni in TiN, by 0.06, which can leave its site in several directions. A metal's expansion is an estimate, corrected by the finer mesh's stress and a guessed stiffness, and can differ by 0.05 Å from its relaxed structure's.", "doubts": ["Some of these results are doubtful; see the notes after them."], "segregation_energy_on_the_site_nearest_the_fault's_middle_eV": {"r2SCAN": -0.652, "PBEsol": -0.605, "RPBE": -0.608}, "sites": [{"height_ang": -1.11, "segregation_energy_eV": {"r2SCAN": -0.652, "PBEsol": -0.605, "RPBE": -0.608}, "r2SCAN": {"without_the_guest": {"stacking": "cubic", "neighbours_ang": "3 Ru at 2.643, 6 Ru at 2.704, 3 Ru at 2.720", "bader_charge_e": -0.01}, "neighbours_ang": "3 Ru at 2.731, 2 Ru at 2.743, 1 Ru at 2.754, 4 Ru at 2.780, 2 Ru at 2.784", "move_off_the_site_ang": 0.06, "bader_charge_e": -0.11, "segregation_on_the_coarser_mesh_eV": -0.65}}, {"height_ang": -3.25, "segregation_energy_eV": {"r2SCAN": -0.111, "PBEsol": -0.098, "RPBE": -0.103}, "r2SCAN": {"without_the_guest": {"stacking": "hexagonal", "neighbours_ang": "3 Ru at 2.627, 3 Ru at 2.643, 6 Ru at 2.704", "bader_charge_e": 0.01}, "neighbours_ang": "4 Ru at 2.718, 2 Ru at 2.724, 6 Ru at 2.736", "move_off_the_site_ang": 0.04, "bader_charge_e": -0.11, "segregation_on_the_coarser_mesh_eV": -0.113}}, {"height_ang": -5.36, "segregation_energy_eV": {"r2SCAN": 0.079}, "r2SCAN": {"without_the_guest": {"stacking": "hexagonal", "neighbours_ang": "3 Ru at 2.627, 3 Ru at 2.648, 6 Ru at 2.704", "bader_charge_e": 0.0}, "neighbours_ang": "6 Ru at 2.694, 6 Ru at 2.742", "move_off_the_site_ang": 0.02, "bader_charge_e": -0.12, "segregation_on_the_coarser_mesh_eV": 0.069}}, {"height_ang": -9.63, "segregation_energy_eV": {"r2SCAN": -0.049}, "r2SCAN": {"without_the_guest": {"stacking": "hexagonal", "neighbours_ang": "6 Ru at 2.643, 6 Ru at 2.704", "bader_charge_e": 0.0}, "neighbours_ang": "6 Ru at 2.703, 6 Ru at 2.742", "move_off_the_site_ang": 0.0, "bader_charge_e": -0.12, "segregation_on_the_coarser_mesh_eV": -0.057}}, {"height_ang": -11.76, "role": "the reference", "stands_at_eV": 0.0, "r2SCAN": {"without_the_guest": {"stacking": "hexagonal", "neighbours_ang": "6 Ru at 2.641, 6 Ru at 2.704", "bader_charge_e": 0.0}, "neighbours_ang": "6 Ru at 2.700, 6 Ru at 2.742", "move_off_the_site_ang": 0.0, "bader_charge_e": -0.12}}], "change_in_the_fault's_energy_for_each_percent_of_those_sites_mJ_per_m2": {"about": "It's an estimate for dilute guests spread at random, with no segregation. One part sums the energies on the 6 atomic planes of Ru nearest the fault, and is uncertain by about 7.4, from the reference alone. The other is from the fault's own stress, as each per cent changes the lattice by +0.076%, taken as alike along all axes.", "r2SCAN": -31.9, "its_parts": {"from_the_sites": -34.6}}, "relaxation_volume_at_the_reference_from_the_cell's_pressure_r2SCAN_ang3": 3.1, "clean_fault_r2SCAN": {"energy_mJ_per_m2": 661, "expansion_along_the_normal_ang": 0.08, "volume_for_each_site_ang3": 13.54}, "perfect_crystal_r2SCAN": {"space_group": "P6_3/mmc (194)", "unstrained_cell_to_which_the_indices_refer": {"a_ang": 2.704, "b_ang": 2.704, "c_ang": 4.263, "alpha": 90.0, "beta": 90.0, "gamma": 120.0}, "bulk_modulus_at_fixed_shape_and_sites_GPa": 338}, "structures_r2SCAN": {"about": "The atoms are those nearest the guest, in Å from it, with z along the fault's normal.", "cell_ang": [[8.113, -4.684, 0.0], [0.0, 9.368, 0.0], [-1.352, -0.781, 25.654]], "at_a_height_of_-1.11_ang": ["Ag 0.000 0.000 0.000", "Ru -1.356 -0.783 -2.235", "Ru 0.008 1.575 -2.232", "Ru 1.368 -0.781 -2.232", "Ru 0.013 -1.609 2.221", "Ru -1.387 0.816 2.221", "Ru 1.413 0.816 2.219", "Ru 1.377 2.413 -0.056", "Ru 2.778 -0.014 -0.056", "Ru 1.398 -2.404 -0.056", "Ru -1.383 2.413 -0.056", "Ru -1.403 -2.404 -0.057", "Ru -2.783 -0.014 -0.057", "Ru -2.671 -1.542 2.157", "Ru 2.700 -1.543 2.154", "Ru 0.014 3.109 2.154", "Ru 0.007 -3.103 -2.190", "Ru -2.684 1.558 -2.190", "Ru 2.700 1.559 -2.192", "Ru 0.006 0.003 -4.318", "Ru -1.349 -0.779 4.306", "Ru 0.005 1.566 4.305", "Ru 1.358 -0.779 4.305", "Ru -1.325 -3.882 2.176", "Ru -4.024 0.794 2.176", "Ru 1.355 -3.884 2.174", "Ru -2.686 3.115 2.174", "Ru 4.053 2.340 -0.067", "Ru -0.004 4.682 -0.066", "Ru 4.053 -2.344 -0.066"], "at_the_reference": ["Ag 0.000 0.000 0.000", "Ru 1.367 0.789 -2.188", "Ru 1.370 0.791 2.188", "Ru 0.000 -1.582 2.189", "Ru -0.004 -1.583 -2.188", "Ru -1.370 0.790 2.189", "Ru -1.373 0.788 -2.188", "Ru -1.368 -2.375 -0.001", "Ru -2.741 0.003 -0.001", "Ru 1.374 2.374 -0.001", "Ru 2.743 0.003 -0.001", "Ru 1.370 -2.376 0.000", "Ru -1.373 2.374 0.000", "Ru 2.693 -1.560 -2.128", "Ru -0.005 3.113 -2.128", "Ru 2.698 -1.559 2.127", "Ru -0.001 3.116 2.127", "Ru -2.700 -1.559 2.126", "Ru -2.703 -1.560 -2.127", "Ru -0.003 -0.002 -4.263", "Ru 0.002 0.001 4.265", "Ru 2.704 3.123 -2.138", "Ru 4.057 0.780 -2.138", "Ru -1.352 -3.908 2.138", "Ru 1.351 -3.908 2.138", "Ru 1.348 -3.911 -2.138", "Ru -4.061 0.783 2.138", "Ru -2.709 3.124 2.138", "Ru -2.713 3.123 -2.138", "Ru 0.001 -4.683 0.000"]}, "notes_on_the_results": {"doubts": ["The two farthest sites differ by 0.049 eV, or 8% of the largest energy near the fault, so the reference is that uncertain."]}, "run_times": ["r²SCAN relaxation of the perfect crystal, in the DFT code (2 atoms): 19 s on 8 vCPUs (AMD EPYC).", "r²SCAN relaxation of a fault, with single points of it and of the perfect crystal, in the DFT code (12 atoms): 246 s on 16 vCPUs (AMD EPYC).", "a search of a guest's sites and forms on the learned potential PET-MAD (144 atoms): 50 s on 16 vCPUs (Intel Xeon).", "r²SCAN runs of the wide cell without a guest, in the DFT code, 2 runs (144 atoms): 162 to 395 s each on 16 vCPUs (AMD EPYC).", "r²SCAN relaxation and single point of a guest at one site, in the DFT code, 5 runs (144 atoms): 1,983 to 2,086 s each on 16 vCPUs (AMD EPYC).", "PBEsol search for the perfect crystal's volume, in the DFT code (2 atoms): 7 s on 8 vCPUs (AMD EPYC).", "PBEsol single points on r²SCAN's structures, in the DFT code, 3 runs (144 atoms): 686 to 951 s each on 16 vCPUs (AMD EPYC).", "RPBE search for the perfect crystal's volume, in the DFT code (2 atoms): 9 s on 8 vCPUs (AMD EPYC).", "RPBE single points on r²SCAN's structures, in the DFT code, 3 runs (144 atoms): 567 to 815 s each on 16 vCPUs (AMD EPYC)."]}